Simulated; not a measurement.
{"formula": "As2Te3O11", "space_group": "P-1", "property": "Seebeck coefficient against doping and temperature", "of": {"carriers": "electrons"}, "method": {"name": "Boltzmann equation at a constant relaxation time, on r²SCAN's bands with spin–orbit coupling and without rVV10", "program": "The DFT code and BoltzTraP2 26.3.1", "known_error": "In our only tests with gaps over 1 eV in r²SCAN, on three oxides and TiCoSb, whose gaps reach 2.2 eV, it fell short of all 14 measured coefficients, typically by a third. Our checks add no k-points between the lines that a note describes, so a value can occasionally be off by several times what they show, above all where many bands cross near an edge, as in a supercell."}, "notes": ["Each mass is that of one parabolic band with as many electrons and the same conductivity or Seebeck coefficient.", "The values without an axis are for grains of all orientations side by side. In so low a symmetry the axes are the conductivity's principal ones, which are found anew at each doping and temperature.", "While one sign of carrier conducts, the coefficient depends on how the relaxation time changes with energy, and not on its length. The second set of values has scattering in proportion to the density of states, which in doped crystals missed measurements by more, nearly always falling short, and sometimes had the wrong sign.", "The highest power factor is sought among the dopings of 10¹⁷ to 10²¹ per cm³ that give the coefficient the carriers' own sign, and leave the Fermi level within 0.5 eV of the gap.", "Doping only moves the Fermi level in the static crystal's bands, which is crude at 10²¹ per cm³. Phonon drag and polarons are left out, and whether the crystal can be so doped or so heated isn't calculated.", "The remaining notes are on the crystal's structure and ground state.", "The gap in r²SCAN+rVV10 is typically 20 to 30% too narrow, by our tests."], "structure": {"cell": {"a": 6.539, "b": 7.63, "c": 10.301, "alpha": 68.09, "beta": 82.15, "gamma": 77}, "sites": [["As", "2i", 0.1869, 0.096, 0.1122], ["As", "2i", 0.3082, 0.3871, 0.3912], ["Te", "2i", 0.1843, 0.7559, 0.5182], ["Te", "2i", 0.2721, 0.6022, 0.8474], ["Te", "2i", 0.2888, 0.0445, 0.7941], ["O", "2i", 0.0308, 0.9323, 0.1516], ["O", "2i", 0.0543, 0.3113, 0.1167], ["O", "2i", 0.153, 0.2222, 0.4419], ["O", "2i", 0.1684, 0.5978, 0.4031], ["O", "2i", 0.2059, 0.5322, 0.6834], ["O", "2i", 0.2416, 0.8473, 0.6893], ["O", "2i", 0.2996, 0.1491, 0.9454], ["O", "2i", 0.3298, 0.7923, 0.9303], ["O", "2i", 0.3756, 0.9963, 0.2284], ["O", "2i", 0.4086, 0.4332, 0.2249], ["O", "2i", 0.4952, 0.2972, 0.5115]], "relaxed_in": "r²SCAN+rVV10", "starting_structure": "a calculated one from the Materials Project"}, "values": {"net_doping_per_cm3": [1e+18, 1e+19, 1e+20, 1e+21], "seebeck_coefficient_microvolt_per_K": {"300 K": [-552, -354, -163, -40], "600 K": [-630, -432, -238, -85], "900 K": [-685, -487, -292, -123]}, "seebeck_coefficient_with_scattering_by_density_of_states_microvolt_per_K": {"300 K": [-521, -323, -131, 5], "600 K": [-585, -387, -190, -21], "900 K": [-628, -430, -233, -57]}, "seebeck_coefficient_by_axis_microvolt_per_K": {"best conducting": {"300 K": [-548, -351, -160, -42], "600 K": [-629, -431, -238, -83], "900 K": [-684, -486, -290, -120]}, "second": {"300 K": [-565, -367, -175, -36], "600 K": [-640, -442, -246, -88], "900 K": [-694, -496, -300, -129]}, "third": {"300 K": [-544, -346, -149, -35], "600 K": [-610, -411, -215, -84], "900 K": [-670, -472, -277, -128]}}, "conductivity_over_relaxation_time_1e18_per_ohm_m_s": {"300 K": [0.025, 0.25, 2.4, 16], "600 K": [0.021, 0.21, 2.1, 15], "900 K": [0.017, 0.17, 1.7, 13]}, "conductivity_over_relaxation_time_by_axis_1e18_per_ohm_m_s": {"best conducting": {"300 K": [0.048, 0.48, 4.6, 31], "600 K": [0.041, 0.4, 3.9, 28], "900 K": [0.033, 0.33, 3.2, 25]}, "second": {"300 K": [0.018, 0.18, 1.8, 13], "600 K": [0.017, 0.17, 1.7, 12], "900 K": [0.014, 0.14, 1.4, 11]}, "third": {"300 K": [0.0085, 0.085, 0.81, 3.1], "600 K": [0.0065, 0.064, 0.6, 3.3], "900 K": [0.0048, 0.048, 0.46, 3.2]}}, "fermi_level_above_the_conduction_band_bottom_eV": {"300 K": [-0.11, -0.05, 0.03, 0.2], "600 K": [-0.27, -0.15, -0.02, 0.18], "900 K": [-0.45, -0.27, -0.09, 0.15]}, "conductivity_mass_in_electron_masses": {"300 K": [1.1, 1.1, 1.2, 1.8], "600 K": [1.3, 1.3, 1.4, 1.9], "900 K": [1.6, 1.6, 1.7, 2.2]}, "seebeck_mass_in_electron_masses": {"300 K": [1.6, 1.6, 1.5, 1.3], "600 K": [1.4, 1.4, 1.4, 1.5], "900 K": [1.5, 1.5, 1.5, 1.6]}, "highest_power_factor_over_relaxation_time_1e10_W_per_m_K2_s": {"300 K": 6.4, "600 K": 13, "900 K": 21}, "doping_at_that_power_factor_per_cm3": {"300 K": 1e+20, "600 K": 3e+20, "900 K": 6e+20}, "seebeck_coefficient_at_that_power_factor_microvolt_per_K": {"300 K": -160, "600 K": -163, "900 K": -159}, "gap_of_these_bands_eV": 3.74}, "ground_state": {"method": "r²SCAN+rVV10", "program": "dft", "energy_above_hull_meV_per_atom": 0, "magnetic_order": "none"}, "notes_on_the_results": {"notes": ["The bands have a gap of 3.74 eV, against a gap of 3.79 eV without spin–orbit coupling.", "Within 0.3 eV of their bottom, the conduction bands have minima at the zone-boundary point k = (0.5, 0.5, 0) (one valley), at the zone-boundary point k = (0.5, 0.5, 0.5) (one valley, 0.16 eV higher) and at a point near k = (0.48, −0.13, 0.23) (2 valleys, 0.29 eV higher). Here k is in the reciprocal axes of the conventional cell. Valleys with a barrier of under 15 meV between them count as one. Where two bands cross, the interpolation can make the crossing look like a valley.", "The sums count the calculated bands' states within 1.2 eV of the band edges, with BoltzTraP2's limit on the Fermi function's argument (fd._FD_XMAX) set to 60. For the second set, our script finds the mean squared velocity at each energy in bins of 0.005 meV, on up to eight randomly shifted k-meshes.", "BoltzTraP2 interpolated the bands from 580 k-points that symmetry leaves distinct, and misses further points near the edges by about 1 meV. The crystal's lattice planes lie up to 9.5 Å apart, so each k-point near a band edge was put on a line of 12 across the zone, at right angles to those planes. As a check, the sums were repeated with lines of half as many, and with a Fourier series that is smoother from one line to the next, each time with other random shifts. That changes the given tables of Seebeck coefficients and conductivities by 4% or less, with a coefficient's size taken as at least 86 μV/K and at most 500."]}, "run_times": {"this_property": ["r²SCAN single point, 2 runs (32 atoms): 9 s (24 k-points) and 22 s (90 k-points) on 16 vCPUs (AMD EPYC).", "r²SCAN single point with band energies, 3 runs (32 atoms, 24 k-points): from 15 s (bands at 37 k-points) to 28 s (bands at 30 k-points) on 16 vCPUs (AMD EPYC), summing to 61 s.", "r²SCAN+SOC single point with band energies, 3 runs (32 atoms, 24 k-points): from 81 s (bands at 46 k-points) to 2.5 min (bands at 100 k-points) on 16 vCPUs (Intel Xeon), summing to 6.2 min.", "r²SCAN+SOC single point with band energies, 3 runs (32 atoms, 24 k-points, bands at 125 k-points): 1.9 to 4.6 min each on 16 vCPUs (Intel Xeon), summing to 11 min.", "BoltzTraP2, band interpolation and Boltzmann transport, 3 runs (32 atoms, 20 bands): from 21 s (292 irreducible k-points) to 28 s (580 irreducible k-points) on 4 vCPUs (AMD EPYC), summing to 71 s.", "BoltzTraP2, band interpolation and search for valleys (32 atoms, 20 bands, 211 irreducible k-points): 2 s on 4 vCPUs (AMD EPYC).", "Together these used 5.0 vCPU-hours."]}}